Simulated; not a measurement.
{"formula": "BaYCuTe2S", "space_group": "Cmcm", "property": "Seebeck coefficient against doping and temperature", "of": {"carriers": "holes"}, "method": {"name": "Boltzmann equation at a constant relaxation time, on HSE06's bands with spin–orbit coupling, as our own script fitted them to its levels and r²SCAN's", "program": "The DFT code and BoltzTraP2 26.3.1", "known_error": "In our tests on 16 doped crystals with gaps under 1 eV in r²SCAN, it missed 66 measured coefficients by 20 μV/K in the median, and nine in ten by under 70. Our checks add no k-points between the lines that a note describes, so a value can occasionally be off by several times what they show, above all where many bands cross near an edge, as in a supercell."}, "notes": ["Each mass is that of one parabolic band with as many holes and the same conductivity or Seebeck coefficient.", "The values without an axis are for grains of all orientations side by side.", "While one sign of carrier conducts, the coefficient depends on how the relaxation time changes with energy, and not on its length. The second set of values has scattering in proportion to the density of states, which in doped crystals missed measurements by more, nearly always falling short, and sometimes had the wrong sign.", "Doping only moves the Fermi level in the static crystal's bands, which is crude at 10²¹ per cm³. Phonon drag and polarons are left out, and whether the crystal can be so doped or so heated isn't calculated.", "The remaining notes are on the crystal's structure and ground state.", "r²SCAN+rVV10 puts Cu's and Ag's filled d levels too high, so such a compound's gap is typically 0.6 to 1.1 eV too narrow, and can close.", "With spin–orbit coupling a gap in r²SCAN+rVV10 is usually too narrow, so it needn't be nearer the real one than the gap without."], "structure": {"cell": {"a": 4.253, "b": 14.665, "c": 10.612}, "sites": [["Ba", "4c", 0, 0.2783, 0.25], ["Y", "4a", 0, 0, 0], ["Cu", "4c", 0, 0.5241, 0.25], ["Te", "8f", 0, 0.3586, 0.5625], ["S", "4c", 0, 0.9431, 0.25]], "relaxed_in": "r²SCAN+rVV10", "starting_structure": "a calculated one from the Open Quantum Materials Database"}, "values": {"net_doping_per_cm3": [1e+18, 1e+19, 1e+20, 1e+21], "seebeck_coefficient_microvolt_per_K": {"300 K": [406, 223, 111, 27], "600 K": [549, 356, 189, 58], "900 K": [614, 426, 240, 89]}, "seebeck_coefficient_with_scattering_by_density_of_states_microvolt_per_K": {"300 K": [327, 141, 42, 4], "600 K": [444, 252, 105, 10], "900 K": [504, 327, 155, 24]}, "seebeck_coefficient_by_axis_microvolt_per_K": {"a": {"300 K": [405, 222, 108, 26], "600 K": [548, 354, 188, 54], "900 K": [612, 424, 239, 82]}, "b": {"300 K": [420, 237, 123, 26], "600 K": [565, 370, 197, 55], "900 K": [623, 434, 244, 83]}, "c": {"300 K": [384, 200, 87, 42], "600 K": [514, 321, 160, 102], "900 K": [589, 411, 236, 150]}}, "conductivity_over_relaxation_time_1e18_per_ohm_m_s": {"300 K": [0.057, 0.54, 4.3, 37], "600 K": [0.046, 0.46, 4.3, 35], "900 K": [0.042, 0.42, 4.0, 33]}, "conductivity_over_relaxation_time_by_axis_1e18_per_ohm_m_s": {"a": {"300 K": [0.1, 0.94, 7.3, 65], "600 K": [0.08, 0.79, 7.3, 61], "900 K": [0.073, 0.72, 6.9, 55]}, "b": {"300 K": [0.047, 0.46, 4.2, 39], "600 K": [0.044, 0.44, 4.3, 37], "900 K": [0.042, 0.42, 4.1, 34]}, "c": {"300 K": [0.024, 0.22, 1.3, 7.9], "600 K": [0.015, 0.15, 1.2, 8.6], "900 K": [0.012, 0.12, 1.1, 9.4]}}, "undoped_seebeck_coefficient_microvolt_per_K": {"600 K": -170, "900 K": -129}, "undoped_seebeck_coefficient_with_scattering_by_density_of_states_microvolt_per_K": {"600 K": -443, "900 K": -386}, "undoped_seebeck_coefficient_by_axis_microvolt_per_K": {"a": {"600 K": -146, "900 K": -118}, "b": {"600 K": -60, "900 K": -22}, "c": {"600 K": -454, "900 K": -369}}, "undoped_conductivity_over_relaxation_time_1e18_per_ohm_m_s": {"600 K": 0.00011, "900 K": 0.0064}, "undoped_conductivity_over_relaxation_time_by_axis_1e18_per_ohm_m_s": {"a": {"600 K": 0.00018, "900 K": 0.011}, "b": {"600 K": 9e-05, "900 K": 0.0056}, "c": {"600 K": 5e-05, "900 K": 0.0029}}, "undoped_carriers_of_each_sign_per_cm3": {"600 K": 940000000000000.0, "900 K": 6e+16}, "fermi_level_below_the_valence_band_top_eV": {"300 K": [-0.05, 0.01, 0.12, 0.38], "600 K": [-0.18, -0.06, 0.09, 0.37], "900 K": [-0.34, -0.16, 0.04, 0.34]}, "conductivity_mass_in_electron_masses": {"300 K": [0.49, 0.52, 0.66, 0.76], "600 K": [0.61, 0.62, 0.66, 0.8], "900 K": [0.67, 0.68, 0.7, 0.86]}, "seebeck_mass_in_electron_masses": {"300 K": [0.51, 0.54, 0.88, 0.9], "600 K": [0.77, 0.79, 0.94, 0.99], "900 K": [0.91, 0.92, 0.97, 1.0]}, "highest_power_factor_over_relaxation_time_1e10_W_per_m_K2_s": {"300 K": 6.6, "600 K": 18, "900 K": 30}, "doping_at_that_power_factor_per_cm3": {"300 K": 2e+20, "600 K": 3e+20, "900 K": 4e+20}, "seebeck_coefficient_at_that_power_factor_microvolt_per_K": {"300 K": 83, "600 K": 128, "900 K": 145}, "with_a_coefficient_of_at_least_100_microvolt_per_K": {"highest_power_factor_over_relaxation_time_1e10_W_per_m_K2_s": {"300 K": 6.0}, "doping_at_that_power_factor_per_cm3": {"300 K": 1e+20}, "seebeck_coefficient_at_that_power_factor_microvolt_per_K": {"300 K": 100}}, "gap_of_these_bands_eV": 1.06}, "ground_state": {"method": "r²SCAN+rVV10", "program": "dft", "energy_above_hull_meV_per_atom": 14, "magnetic_order": "none"}, "notes_on_the_results": {"notes": ["The bands are r²SCAN's, corrected by a fit to HSE06's own levels at 36 k-points. Near the edges the fit misses a point that is left out of it by about 7 meV, on average.", "The bands have a gap of 1.06 eV, against a gap of 0.68 eV in r²SCAN with spin–orbit coupling.", "Within 0.3 eV of their top, the valence bands have maxima at Γ (one valley), at Γ (one valley, 0.14 eV lower) and at Γ (one valley, 0.30 eV lower).", "The sums count the calculated bands' states within 1.2 eV of the band edges, with BoltzTraP2's limit on the Fermi function's argument (fd._FD_XMAX) set to 60. For the second set, our script finds the mean squared velocity at each energy in bins of 0.005 meV, on up to eight randomly shifted k-meshes.", "BoltzTraP2 interpolated the bands from 326 k-points that symmetry leaves distinct, and misses further points near the edges by about 1 meV. The crystal's lattice planes lie up to 10.6 Å apart, so each k-point near a band edge was put on a line of 12 across the zone, at right angles to those planes. As a check, the sums were repeated with lines of half as many, and with a Fourier series that is smoother from one line to the next, each time with other random shifts. That changes the given tables of Seebeck coefficients and conductivities by 2% or less, with a coefficient's size taken as at least 86 μV/K and at most 500.", "At 900 K and light doping, the undoped crystal's own electrons and holes shrink the second set's values. Those values then hang on the gap.", "The undoped values hang on the gap, and the coefficient above all on the assumption that electrons and holes have the same relaxation time. At 600 and 900 K they hold only for a perfect crystal, since a real one's defects can outnumber so few carriers. At 300 K so few carriers cross the gap that they aren't given.", "The highest power factor is sought among the dopings of 10¹⁷ to 10²¹ per cm³ that give the coefficient the carriers' own sign, and leave the Fermi level within 0.5 eV of the gap. At 300 K its coefficient is under 100 μV/K in size, so the carriers' own conduction of heat would leave a poor thermoelectric."]}, "run_times": {"this_property": ["r²SCAN single point, 2 runs (12 atoms): 11 s (48 k-points) and 18 s (120 k-points) on 4 vCPUs (AMD EPYC).", "r²SCAN single point with band energies (12 atoms, 80 k-points, bands at 99 k-points): 16 s on 16 vCPUs (AMD EPYC).", "r²SCAN single point with band energies (12 atoms, 80 k-points, bands at 8 k-points): 15 s on 4 vCPUs (AMD EPYC).", "r²SCAN+SOC single point with band energies, 5 runs (12 atoms, 81 k-points): from 16 s (bands at 16 k-points) to 42 s (bands at 84 k-points) on 16 vCPUs (AMD EPYC), summing to 2.5 min.", "Gaussian-process model of a hybrid's correction to the bands, 3 runs: 1 s each on 4 vCPUs (Intel Xeon), summing to 3 s.", "HSE06+SOC single point with band energies, 2 runs (12 atoms, 12 k-points, light settings): 2.6 min (bands at 18 k-points) and 3.8 min (bands at 12 k-points) on 16 vCPUs.", "r²SCAN+SOC single point with band energies, 2 runs (12 atoms, 81 k-points, bands at 88 k-points): 53 to 94 s each on 16 vCPUs (Intel Xeon).", "BoltzTraP2, band interpolation and Boltzmann transport, 3 runs (12 atoms, 7 bands): from 5 s (246 irreducible k-points) to 7 s (326 irreducible k-points) on 4 vCPUs (AMD EPYC), summing to 18 s.", "BoltzTraP2, band interpolation and search for valleys (12 atoms, 7 bands, 156 irreducible k-points): 2 s on 4 vCPUs (AMD EPYC).", "Together these used 3.2 vCPU-hours."]}}